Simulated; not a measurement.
{"formula": "RbLuCoO3", "space_group": "Cmcm", "property": "effective masses", "method": {"name": "r²SCAN+U without spin–orbit coupling or phonons, as the bare bands' conductivity masses, averaged over each edge's carriers at 300 K", "program": "The DFT code and BoltzTraP2 26.3.1"}, "notes": ["A carrier's mass is the harmonic mean over directions.", "The distance to the next band is the least at one k-point, among the states within 0.1 eV of the edge.", "r²SCAN puts lutetium's filled 4f level too high, so it may form the valence top here or mix into it, where a real crystal's doesn't.", "The moments are held in their order, which a real crystal may have lost at 300 K. Another order, even of nearly the same energy, can halve or double a heavy mass.", "Values are capped at 50 mₑ. A heavier mass is only rough, and the interpolation's noise can make it far too light.", "These masses can depend strongly on the U, and with the same U two codes differed by a quarter in one of our tests. Real carriers in such a crystal may hop as small polarons, which are left out.", "The remaining notes are on the crystal's structure and ground state.", "In our tests on oxides, the gap in r²SCAN with a U missed measured ones by 0.5 eV on average, and was about as often too wide as too narrow.", "r²SCAN+U can choose the wrong magnetic order, or give one to a crystal that really has none."], "caution": "Some of these results are doubtful; see the notes after them.", "structure": {"cell": {"a": 3.468, "b": 12.748, "c": 8.961}, "sites": [["Rb", "4c", 0, 0.28, 0.25], ["Lu", "4a", 0, 0, 0], ["Co", "4c", 0, 0.5538, 0.25], ["O", "4c", 0, 0.97, 0.25], ["O", "8f", 0, 0.3935, 0.5496]], "relaxed_in": "r²SCAN+U (U = 2.3 eV on Co)", "starting_structure": "a calculated one from the Open Quantum Materials Database"}, "values": {"electron_mass_mₑ": 3.5, "electron_masses_by_direction_mₑ": {"along c": 2.0, "along a": 2.8, "along b": "over 50"}, "electron_density_of_states_mass_mₑ": 5.3, "effective_density_of_conduction_states_at_300_K_per_cm3": 3.1e+20, "distance_to_the_next_conduction_band_of_its_spin_eV": 0.19, "hole_mass_mₑ": 2.5, "hole_masses_by_direction_mₑ": {"along c": 1.6, "along a": 1.7, "along b": "over 50"}, "hole_density_of_states_mass_mₑ": 4.1, "effective_density_of_valence_states_at_300_K_per_cm3": 2.1e+20, "distance_to_the_next_valence_band_of_its_spin_eV": 0.13}, "ground_state": {"method": "r²SCAN+U", "program": "dft", "energy_above_hull_meV_per_atom": 68, "magnetic_order": "antiferromagnetic"}, "notes_on_the_results": {"notes": ["Electrons: 2.01 mₑ along c, 2.81 along a and 220 along b, with a harmonic mean of 3.50. Their density-of-states mass, with all bands and valleys, is 5.34 mₑ. At the edge's own wavevector, the next band of its spin lies 0.23 eV higher. Among the states within 0.1 eV of the edge, that vertical distance falls to about 0.19 eV.", "Holes: 1.59 mₑ along c, 1.73 along a and 250 along b, with a harmonic mean of 2.48. Their density-of-states mass, with all bands and valleys, is 4.13 mₑ. At the edge's own wavevector, the next band of its spin lies 0.26 eV lower. Among the states within 0.1 eV of the edge, that vertical distance falls to about 0.13 eV.", "The magnetic cell is twice as large as the crystal's primitive cell. That folds the bands, so the next band can be the same one, brought from another wavevector."], "on_the_method": {"known_error": "We have no test on magnets or on bands as narrow as its electrons', whose masses depend strongly on the functional and the U, and whose real carriers often hop as small polarons."}}, "run_times": {"this_property": ["r²SCAN+U single point with band energies, 7 runs (24 atoms, 120 k-points, spin-polarised): from 43 s to 4.2 min (both of those: bands at 160 k-points) on 16 vCPUs, summing to 13 min.", "BoltzTraP2, band interpolation and Boltzmann transport (24 atoms, 12 bands, 557 irreducible k-points): 6 s on 4 vCPUs (AMD EPYC).", "Together these used 3.5 vCPU-hours."]}}